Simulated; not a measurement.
{"formula": "Ti2AlC", "space_group": "R3m", "property": "core-level shift in X-ray photoemission", "of": {"line": "C 1s", "reference": "graphite, in space group 194"}, "method": {"name": "r²SCAN without spin–orbit coupling, with a core electron lifted to the Fermi level on one atom in a supercell of 64 atoms, and the valence electrons relaxed (ΔSCF). Our own script subtracts the reference crystal's result", "program": "VASP 6.6.1", "known_error": "In our tests on 43 lines of metals it missed the measured shifts by 0.3 eV on average, and Pd's and Pt's in intermetallics were about 0.6 too high."}, "notes": ["A positive shift is a higher binding energy than the reference's. The initial-state part is from the level's depth in the ground state, and the screening part is positive where the hole is screened less well than in the reference. Satellites, vibrations and surfaces are left out.", "The level's depth is from the crystal's own cell, and the screening part from two runs of the supercell with the same settings, with the hole and without. There the hole's atom is a species of its own, and the others may have softer PAW files.", "The reference was calculated at its measured structure."], "caution": "The crystal's structure or ground state is in some doubt; see the notes after the results.", "structure": {"cell": {"a": 3.049, "c": 20.66}, "sites": [["Ti", "3a", 0, 0, 0], ["Ti", "3a", 0, 0, 0.2224], ["Al", "3a", 0, 0, 0.4446], ["C", "3a", 0, 0, 0.6119]], "relaxed_in": "r²SCAN", "starting_structure": "a calculated one from the Alexandria database"}, "values": {"binding_energy_from_the_fermi_level_eV": 281.65, "binding_energy_shift_eV": -2.75, "initial_state_part_eV": -1.58, "screening_part_eV": -1.17, "counted_from": "the Fermi level", "reference_counted_from": "the Fermi level"}, "ground_state": {"method": "r²SCAN", "program": "our DFT code", "energy_above_hull_meV_per_atom": 27, "magnetic_order": "none"}, "notes_on_the_results": {"notes": ["The remaining notes are on the crystal's structure and ground state.", "The crystal lies 27 meV per atom above another structure of this formula, one from the Materials Project in space group P6_3/mmc."]}, "run_times": {"this_property": ["VASP, r²SCAN ground state with its core levels, 2 runs (4 atoms): 23 s (7,290 k-points) and 2.4 min (4,624 k-points) on 16 vCPUs (AMD EPYC).", "VASP, r²SCAN ΔSCF core-level binding energy from a ground state and a core-hole run, 2 runs: 6.3 min (96 atoms, 48 k-points) and 11 min (64 atoms, 32 k-points) on 16 vCPUs (AMD EPYC).", "Together these used 5.3 vCPU-hours.", "Its runs, timed or not, include those on its reference."]}}